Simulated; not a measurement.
{"formula": "Ag(BF4)F", "space_group": "C2/c", "property": "a calculation that gave no result", "of": {"calculation": "a fit to the energies of spin orders", "settings": {"transition": "Néel"}}, "method": {"name": "a fit to the energies of spin orders, for the crystal as relaxed in r²SCAN", "program": "The DFT code for the ground state"}, "notes": ["The remaining notes are on the crystal's structure and ground state.", "r²SCAN can choose the wrong magnetic order, or give one to a crystal that really has none."], "caution": "Some of these results are doubtful; see the notes after them.", "structure": {"cell": {"a": 7.702, "b": 7.239, "c": 7.702, "beta": 118.8}, "sites": [["Ag", "4c", 0.25, 0.25, 0], ["B", "4e", 0, 0.1799, 0.25], ["F", "4e", 0, 0.6832, 0.25], ["F", "8f", 0.0992, 0.298, 0.1794], ["F", "8f", 0.1361, 0.0719, 0.4045]], "relaxed_in": "r²SCAN", "starting_structure": "a calculated one from the Alexandria database"}, "ground_state": {"method": "r²SCAN", "program": "dft", "energy_above_hull_meV_per_atom": 9, "magnetic_order": "antiferromagnetic"}, "notes_on_the_results": {"notes": ["Those differ slightly, which adds to the error of any difference between the runs, and can by itself fail a check.", "The calculation in r²SCAN gave no ordering temperature. The couplings were to be fitted to the energies of collinear orders. 16 runs were made, in cells of up to 28 atoms, of which 11 are left out, for moments that changed their sizes or directions. The k-meshes have 30 to 63 points. That leaves too few to fix the couplings, so there are no values. Spins that turn over or change size with their order don't follow a Heisenberg model.", "The remaining notes are on the crystal's structure and ground state.", "The crystal lies 9 meV per atom above another structure of this formula, a measured one (COD 1509211) in space group P4/n.", "Without a U, the gap in r²SCAN of a compound with moments on an open d shell can be several times too narrow."]}, "run_times": {"this_calculation": ["r²SCAN single point, 14 runs (spin-polarised): from 7 s (14 atoms, 63 k-points) to 13 s (28 atoms, 30 k-points) on 16 vCPUs (AMD EPYC), summing to 2.4 min.", "r²SCAN single point, 2 runs (14 atoms, 63 k-points, spin-polarised): 14 to 18 s each on 4 vCPUs (AMD EPYC).", "r²SCAN single point, 8 runs (28 atoms, 30 k-points, spin-polarised): 19 to 41 s each on 16 vCPUs (AMD EPYC), summing to 4.2 min.", "Together these used 1.8 vCPU-hours."]}}